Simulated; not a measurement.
{"formula": "Ba2NiCuSb2", "space_group": "P-6m2", "property": "electric field gradients and quadrupole couplings", "method": {"name": "r²SCAN+rVV10", "program": "dft", "known_error": "In our tests on 74 crystals, none a known magnet or with a U, 83 quadrupole couplings lay typically 10% from the measured ones, but small ones can be far off, and in four salts with nearly degenerate d orbitals Fe's Mössbauer splittings were mostly 1.6 to 3 times too large."}, "notes": ["The gradients are for atoms at rest. Vzz is the tensor's principal value of largest size. A coupling is the size of eQVzz/h, for the isotope's tabulated quadrupole moment Q (Stone, IAEA, INDC(NDS)-0833, 2021). A site's number counts its element's sites in the structure's order.", "Spin–orbit coupling is left out, which can move the gradients at and beside Sb. In our tests it moved some heavy elements' by next to nothing, and Bi's in Bi₂Se₃ by over half.", "The gradients are those of the magnetic state, whose order, uneven filling of the orbitals or slight distortion can give a site a gradient or an asymmetry that the structure's symmetry forbids. Where it makes a site's atoms differ, the largest is given. An NQR line leaves out the hyperfine field of that order, which would split it."], "caution": "Some of these results are doubtful; see the notes after them.", "values": {"sites": {"Ba": {"Vzz_1e21_V_per_m2": -6.39, "asymmetry": 0.0, "isotope": "137Ba", "quadrupole_coupling_size_MHz": 36.5, "highest_NQR_line_MHz": 18.2}, "Ni": {"Vzz_1e21_V_per_m2": null}, "Cu": {"Vzz_1e21_V_per_m2": 7.8, "asymmetry": 0.0, "Vzz_axis": "along c", "isotope": "63Cu", "quadrupole_coupling_size_MHz": 41.5, "highest_NQR_line_MHz": 20.7}, "Sb1": {"Vzz_1e21_V_per_m2": -10.1, "asymmetry": 0.0, "isotope": "121Sb", "quadrupole_coupling_size_MHz": 132, "highest_NQR_line_MHz": 39.6}, "Sb2": {"Vzz_1e21_V_per_m2": -8.6, "asymmetry": 0.0, "isotope": "121Sb", "quadrupole_coupling_size_MHz": 113, "highest_NQR_line_MHz": 33.9}}}, "structure": {"cell": {"a": 4.465, "c": 9.794}, "sites": [["Ba", "2g", 0, 0, 0.2463], ["Ni", "1c", "1/3", "2/3", 0], ["Cu", "1f", "2/3", "1/3", 0.5], ["Sb", "1d", "1/3", "2/3", 0.5], ["Sb", "1e", "2/3", "1/3", 0]], "relaxed_in": "r²SCAN+rVV10", "starting_structure": "a calculated one from the Open Quantum Materials Database"}, "ground_state": {"method": "r²SCAN+rVV10", "program": "dft", "energy_above_hull_meV_per_atom": 65, "magnetic_order": "ferromagnetic", "kind_of_order_is_decided_in_this_method": false}, "notes_on_the_results": {"notes": ["In 10²¹ V/m², Vzz comes out as −0.03 (asymmetry 0.00) at Ni. That isn't given as a value, since it changes much with the k-points.", "By Löwdin's projections, Cu's d orbitals hold 9.78 electrons, and dxy + dx²−y² − (dxz + dyz)/2 − dz² is −0.04, with z along the axis of Vzz. These counts move charge from anions to cations, so they compare only between sites with like neighbours, and to about 0.03 electron. A positive imbalance makes Vzz more positive, but uneven p orbitals, which aren't counted, often outweigh it.", "At Ba, Sb1 and Sb2, a coarser mesh of k-points may change the gradient by up to a quarter, or by 0.04 × 10²¹ V/m² where it is small.", "The remaining notes are on the crystal's structure and ground state.", "The magnetic order is undecided, since the lowest states are too close to rank with confidence. DFT often gives a metal weak moments that the real one lacks, so this one's may not be real."]}, "run_times": {"this_property": ["r²SCAN+rVV10 single point with electric field gradients, 2 runs (6 atoms, spin-polarised): 58 s (1,372 k-points) and 87 s (2,916 k-points) on 16 vCPUs (AMD EPYC).", "r²SCAN+rVV10 single point (6 atoms, 605 k-points, spin-polarised): 1.9 min on 4 vCPUs (AMD EPYC).", "Together these used 46 vCPU-minutes."]}}